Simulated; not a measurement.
{"formula": "C33H34BLiN2O6", "space_group": "P1", "property": "Bader charges", "method": {"name": "r²SCAN+rVV10, with Bader's analysis of the density", "program": "our DFT code", "known_error": "In our tests on over 100 crystals, our DFT code's and VASP's mean charges of an element differed by 0.01 e in the median, and by about 0.3 e at most, in perchlorates, where our DFT code's match a calculation with all the electrons."}, "notes": ["Sites are numbered by element in the order of the structure's list, and are given only where an element's atoms differ by 0.05 e or more.", "A Bader charge is not an oxidation state: in a salt it's usually smaller, and in an alloy it also counts how the atoms share the space.", "Our own script averages the atoms' charges, and gives any maximum of the density on a bond between two like atoms of a non-metal or metalloid to those atoms.", "The remaining notes are on the crystal's structure and ground state.", "The gap in r²SCAN+rVV10 is typically 20 to 30% too narrow, by our tests."], "values": {"mean_charges_e": {"Li": 0.9, "B": 2.31, "C": 0.17, "O": -1.31, "N": -1.3, "H": 0.05}, "charges_of_unlike_sites_e": {"C1": -0.05, "C2": -0.05, "C3": -0.05, "C4": 0.54, "C5": -0.01, "C6": -0.04, "C7": 0.57, "C8": -0.03, "C9": -0.05, "C10": -0.03, "C11": -0.05, "C12": -0.04, "C13": -0.04, "C14": -0.03, "C15": 0.33, "C16": 1.5, "C17": -0.05, "C18": -0.05, "C19": -0.06, "C20": -0.52, "C21": 0.33, "C22": -0.06, "C23": -0.04, "C24": 1.64, "C25": 0.34, "C26": -0.05, "C27": -0.05, "C28": -0.05, "C29": -0.04, "C30": -0.06, "C31": 1.53, "C32": 0.36, "C33": -0.05, "O1": -1.36, "O2": -1.28, "O3": -1.33, "O4": -1.34, "O5": -1.28, "O6": -1.29, "H1": 0.04, "H2": 0.06, "H3": 0.04, "H4": 0.06, "H5": 0.08, "H6": 0.09, "H7": 0.03, "H8": 0.03, "H9": 0.02, "H10": 0.02, "H11": 0.08, "H12": 0.06, "H13": 0.1, "H14": 0.04, "H15": 0.03, "H16": 0.06, "H17": 0.06, "H18": 0.04, "H19": 0.05, "H20": 0.03, "H21": 0.02, "H22": 0.06, "H23": 0.05, "H24": 0.04, "H25": 0.04, "H26": 0.08, "H27": 0.09, "H28": 0.06, "H29": 0.03, "H30": 0.06, "H31": 0.03, "H32": 0.04, "H33": 0.06, "H34": 0.05}, "mean_basin_volumes_Å3": {"Li": 3.0, "B": 1.5, "C": 10.3, "O": 16.0, "N": 11.6, "H": 6.7}}, "structure": {"cell": {"a": 6.158, "b": 11.182, "c": 11.245, "alpha": 112.15, "beta": 98.56, "gamma": 94.01}, "sites": [["Li", "1a", 0.0008, 0.0046, -0.0051], ["B", "1a", 0.3647, 0.9485, 0.1723], ["C", "1a", 0.0266, 0.0107, 0.5839], ["C", "1a", 0.0194, 0.4308, 0.1713], ["C", "1a", 0.0167, 0.462, 0.7269], ["C", "1a", 0.0407, 0.7928, 0.0859], ["C", "1a", 0.0342, 0.679, 0.9592], ["C", "1a", 0.1112, 0.8578, 0.337], ["C", "1a", 0.1834, 0.7801, 0.2074], ["C", "1a", 0.1962, 0.6421, 0.1983], ["C", "1a", 0.2304, 0.9651, 0.5718], ["C", "1a", 0.2255, 0.3917, 0.1953], ["C", "1a", 0.2106, 0.5498, 0.785], ["C", "1a", 0.2198, 0.6581, 0.9002], ["C", "1a", 0.2715, 0.8898, 0.4499], ["C", "1a", 0.2995, 0.1624, 0.3871], ["C", "1a", 0.3683, 0.3041, 0.8733], ["C", "1a", 0.3858, 0.1046, 0.9117], ["C", "1a", 0.4019, 0.6019, 0.2205], ["C", "1a", 0.4163, 0.4779, 0.2199], ["C", "1a", 0.391, 0.2886, 0.4729], ["C", "1a", 0.4064, 0.0941, 0.2863], ["C", "1a", 0.5918, 0.7043, 0.5969], ["C", "1a", 0.5993, 0.1579, 0.2739], ["C", "1a", 0.5886, 0.348, 0.4606], ["C", "1a", 0.6757, 0.0749, 0.1555], ["C", "1a", 0.6934, 0.1869, 0.839], ["C", "1a", 0.696, 0.2828, 0.3596], ["C", "1a", 0.8644, 0.9773, 0.4725], ["C", "1a", 0.8306, 0.4837, 0.7844], ["C", "1a", 0.8397, 0.5917, 0.8996], ["C", "1a", 0.9054, 0.9, 0.3495], ["C", "1a", 0.9301, 0.8189, 0.7448], ["C", "1a", 0.9581, 0.6615, 0.53], ["C", "1a", 1.0048, 0.5555, 0.1743], ["O", "1a", 0.1462, 0.91, 0.086], ["O", "1a", 0.2008, 0.1041, 0.9418], ["O", "1a", 0.3956, 0.8395, 0.211], ["O", "1a", 0.5513, 0.9601, 0.0984], ["O", "1a", 0.8274, 0.8822, 0.8288], ["O", "1a", 0.8293, 0.108, 0.1112], ["N", "1a", 0.4814, 0.1971, 0.8805], ["N", "1a", 0.8324, 0.7286, 0.6285], ["H", "1a", 0.0083, 0.3775, 0.6368], ["H", "1a", 0.1123, 0.8329, 0.7601], ["H", "1a", 0.1341, 0.6943, 0.5695], ["H", "1a", 0.1457, 0.1194, 0.3994], ["H", "1a", 0.2354, 0.2948, 0.1937], ["H", "1a", 0.2179, 0.3046, 0.9132], ["H", "1a", 0.3584, 0.9893, 0.6579], ["H", "1a", 0.3267, 0.2932, 0.7713], ["H", "1a", 0.307, 0.3423, 0.5508], ["H", "1a", 0.3567, 0.5337, 0.7407], ["H", "1a", 0.3699, 0.7278, 0.9443], ["H", "1a", 0.4311, 0.8563, 0.44], ["H", "1a", 0.4882, 0.0271, 0.9084], ["H", "1a", 0.4756, 0.3966, 0.9297], ["H", "1a", 0.5274, 0.6479, 0.6482], ["H", "1a", 0.5499, 0.6696, 0.2396], ["H", "1a", 0.5381, 0.6508, 0.4918], ["H", "1a", 0.5777, 0.4488, 0.2391], ["H", "1a", 0.5255, 0.7968, 0.6279], ["H", "1a", 0.6564, 0.4455, 0.5301], ["H", "1a", 0.6738, 0.181, 0.7383], ["H", "1a", 0.7055, 0.0131, 0.4791], ["H", "1a", 0.8128, 0.2724, 0.9021], ["H", "1a", 0.6785, 0.4162, 0.7389], ["H", "1a", 0.6939, 0.6092, 0.9443], ["H", "1a", 0.7565, 0.0999, 0.8437], ["H", "1a", 0.774, 0.8759, 0.2655], ["H", "1a", 0.8489, 0.3266, 0.3466], ["H", "1a", 0.843, 0.5853, 0.1572], ["H", "1a", 0.8706, 0.3625, 0.1497], ["H", "1a", 0.9275, 0.5562, 0.5016], ["H", "1a", 0.8699, 0.805, 0.0988], ["H", "1a", 0.9143, 0.6837, 0.4435], ["H", "1a", 0.996, 0.0707, 0.6795]], "relaxed_in": "r²SCAN+rVV10", "starting_structure": "a measured one from the Crystallography Open Database"}, "ground_state": {"method": "r²SCAN+rVV10", "program": "our DFT code", "energy_above_hull_meV_per_atom": 174, "magnetic_order": "none"}, "run_times": {"this_property": ["Our DFT code, r²SCAN+rVV10 single point with Bader charges (77 atoms, 60 k-points): 72 s on 16 vCPUs (AMD EPYC)."]}}